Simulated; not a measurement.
{"formula": "SrAg2HgBr6", "space_group": "R3", "property": "refractive index and optical absorption", "method": {"name": "r²SCAN+rVV10 by independent particles, moved to HSE06's gap, without excitons, local fields, phonons or spin–orbit coupling", "program": "dft", "known_error": "In our tests on 54 crystals with direct gaps over 1.2 eV, it missed the refractive index measured below the gap by 3% on average, while Abbe numbers were about a quarter too high, and absorption near the edge was often only half the measured."}, "notes": ["If p, d or f levels of Hg form a band edge, spin–orbit coupling mixes them, which can brighten a weak or forbidden transition, though not one that parity forbids.", "The onsets share the error of HSE06's gap. In our tests on 80 compounds of Cu or Ag, HSE06 missed the measured gap by 0.35 eV on average, and was usually too narrow.", "The remaining notes are on the crystal's structure and ground state.", "r²SCAN+rVV10 puts Cu's and Ag's filled d levels too high, so such a compound's gap is typically 1 to 2 eV too narrow, and can close."], "values": {"refractive_index_at_long_wavelengths": 2.06, "electronic_permittivity": 4.26, "refractive_index_at_589_nm": 2.18, "refractive_index_at_589_nm_by_polarisation": {"across c": 2.19, "along c": 2.18}, "birefringence_at_long_wavelengths": 0.007, "birefringence_at_589_nm": 0.014, "abbe_number": null, "onset_of_direct_absorption_at_1_per_μm_eV": 2.61, "onset_above_band_gap_eV": 0.48, "onset_of_direct_absorption_at_10_per_μm_eV": 3.47, "direct_absorption_at_589_nm_per_μm": 0, "efficiency_of_an_ideal_solar_cell_0.5_μm_thick_by_direct_absorption_percent": 11.6}, "structure": {"cell": {"a": 7.184, "c": 19.835}, "sites": [["Ag", "3a", 0, 0, 0], ["Ag", "3a", 0, 0, 0.4945], ["Sr", "3a", 0, 0, 0.1874], ["Hg", "3a", 0, 0, 0.6861], ["Br", "9b", 0.004, 0.3296, 0.0867], ["Br", "9b", 0.0158, 0.6396, 0.2585]], "relaxed_in": "r²SCAN+rVV10", "starting_structure": "a calculated one from the Alexandria database"}, "ground_state": {"method": "r²SCAN+rVV10", "program": "dft", "energy_above_hull_meV_per_atom": 55, "magnetic_order": "none"}, "notes_on_the_results": {"notes": ["Every transition is moved up by 0.81 eV, which makes the least direct gap 2.13 eV, as in HSE06. That is also its band gap.", "The transition across r²SCAN+rVV10's least direct gap, at Γ, is weak: its Kane energy 2|p|²/m is 0.10 eV, as a mean over polarisations (0.16 across c and 0.00 along c). That is summed over the 2 transitions within about 0.03 eV of the lowest. The first transition at that point whose mean Kane energy is 1 eV or more lies 1.46 eV higher.", "Direct absorption that is under 1 per μm, but can still matter in a thick piece, begins at the least direct gap of 2.13 eV.", "The polarisations' onsets lie close together: their spread, from where one reaches 1 per μm to where all do, is 0.05 eV.", "Up to 9 eV, the mean ε₂, smoothed by 0.1 eV, has peaks of 2.2 at 4.2 eV, 4.8 at 6.2 eV and 4.5 at 8.1 eV.", "The mean index rises by 0.1392 from 656 to 486 nm, for an Abbe number of 8.5, which doesn't count, since the crystal absorbs at or near those wavelengths.", "Sunlight (AM1.5G) offers 12.0 mA/cm² above the band gap of 2.13 eV, of which a film 500 nm thick on a mirror, with no reflection at its front, absorbs 6.9. With only the radiative loss of a perfect absorber with that gap, a film's efficiency would be 11.6%."]}, "run_times": {"this_property": ["HSE06 single point (10 atoms, 4×4×4 k-mesh): 51 s on 16 vCPUs (Intel Xeon).", "r²SCAN+rVV10 single point with independent-particle optics (10 atoms, 4×4×4 k-mesh, 113 bands, k·p interpolation between the k-points): 77 s on 4 vCPUs (Intel Xeon).", "r²SCAN+rVV10 single point with independent-particle optics (10 atoms, 4×4×4 k-mesh, 1 k-point for the optics, 22 empty bands): 67 s on 4 vCPUs (Intel Xeon).", "Together these used 23 vCPU-minutes."]}}